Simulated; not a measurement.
{"formula": "WFeRh2", "space_group": "P4/mmm", "property": "magnetic ground state among collinear orders", "method": {"name": "r²SCAN", "program": "dft", "known_error": "On metals of V to Ni other than oxides and halides in our tests, it told rightly whether a magnet has a net moment or is an antiferromagnet in 82 of 96, made strong magnets' net moments 14% too large on average, and gave moments to 13 of 22 that have no magnetic order. Its competing phases and elements may have used any of our builds. Put on one zero, their energies agreed within 0.13 meV per atom in nine of ten, but about one magnetic run in fifty ended in another state."}, "notes": ["The moments are spins alone, and a site's is that within a sphere whose radius is about 0.4 of its atom's shortest bond.", "The values with spin–orbit coupling rest on a further run, with no atom moved and the spins started along c. All the others leave it out.", "Moments that are too large can reverse the polarisation's sign, as they do in iron.", "r²SCAN puts the magnetic metals Cr, Fe and Co too low in energy beside many of their compounds, so one that has been made can seem unstable, most of all where that element is among its competing phases.", "In our tests r²SCAN made most magnetic metals' net moments too large, a few by over half. A weak moment can be several times too large, and even a large one may not be real."], "caution": "Some of these results are doubtful; see the notes after them.", "structure": {"cell": {"a": 3.834, "c": 3.731}, "sites": [["W", "1a", 0, 0, 0], ["Fe", "1c", 0.5, 0.5, 0], ["Rh", "2e", 0, 0.5, 0.5]], "relaxed_in": "r²SCAN", "starting_structure": "a calculated one from the Alexandria database"}, "values": {"magnetic_order": "ferrimagnetic", "kind_of_order_is_decided_in_this_method": true, "net_moment_μB_per_formula_unit": 1.96, "magnetisation_T": 0.42, "site_moments_μB": {"W": -0.59, "Fe": 2.76, "Rh": 0.06}, "spin_polarisation_at_fermi_level_percent": -37, "with_spin_orbit": {"sizes_of_spin_moments_μB": {"W": 0.58, "Fe": 2.76}, "net_spin_moment_μB_per_formula_unit": 1.98}, "without_it_on_the_same_k_points": {"sizes_of_spin_moments_μB": {"W": 0.6, "Fe": 2.76}, "net_spin_moment_μB_per_formula_unit": 1.94}, "list_of_orders": [{"order": "parallel spins on Fe with W opposed", "energy_meV_per_magnetic_atom": 0}, {"order": "spins opposed in half of the Fe–Fe pairs at 3.73 Å and none at 3.83 Å", "energy_meV_per_magnetic_atom": 44}, {"order": "spins opposed in all of the Fe–Fe pairs at 3.73 Å and none at 3.83 Å", "energy_meV_per_magnetic_atom": 61}, {"order": "spins opposed in none of the Fe–Fe pairs at 3.73 Å and half at 3.83 Å", "energy_meV_per_magnetic_atom": 150}]}, "ground_state": {"method": "r²SCAN", "program": "dft", "energy_above_hull_meV_per_atom": 112}, "notes_on_the_results": {"notes": ["By their coarse meshes of k-points, the list's energies can be several meV off.", "The polarisation is averaged over about 0.1 eV, and is negative since it favours the minority spin.", "This is the lowest state found from nine collinear starts. The list's distances and energies, per Fe, are from rougher runs with fewer k-points, on the structure relaxed from parallel spins. With the two compared states relaxed and with the full k-points, the best other state of short period whose large spins aren't parallel (spins opposed in all of the pairs at 3.73 Å and none at 3.83 Å) lies 58 meV per Fe higher. An order that turns over less often, as with two layers up and two down, or unevenly, as with one spin in four, lies closer to parallel spins, at +44 meV per Fe in the rougher runs, but isn't counted as the best other state. The list leaves out further states, from +172 up."]}}